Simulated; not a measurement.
{"material": "amorphous Al₀.₉Si₀.₁O₀.₉₄N₀.₄ on GaN", "family": "amorphous insulators on GaN and silicon carbide", "design": {"channel": "GaN", "host": "Al", "guest": "Si", "share": 0.1, "nitrogen": 0.3}, "what": "one cell of amorphous Al₀.₉Si₀.₁O₀.₉₄N₀.₄", "formula": "Al50N22O52Si5", "method": "Quenched from the melt with the learned potential PET-MAD, which also gave the vibrations, and relaxed with its cell in r²SCAN (our DFT code). The gap with vibrations is from one snapshot, so its difference from the gap at rest is noisy. A gap is at Γ. It passes over one filled level for every 20 anions, and up to as many empty ones that are spread over fewer than ten atoms. Our DFT code is version 0.2.0, and VASP is version 6.6.1, in our patched build r10. PET-MAD gives forces in two ways, as the gradient of its energy and by a quicker direct prediction, which needn't agree with it. This cell was quenched with the gradient, and the glasses in the method's own check against measurements with the direct forces. The optical permittivity is from r²SCAN in VASP.", "check_against_measurements": {"summary": "Barriers for holes were compared with 18 photoemission values from three groups, mostly of simple oxides on GaN. A change of insulator within one group's values was 0.63 eV off, against 1.03 eV for predicting no change, but among the metal oxides alone it was hardly better than predicting no change. Barriers for electrons failed the same check (1.6 eV off, no better than no change), and oxynitrides, the interface's own dipole and the other properties are unchecked.", "properties": {"barrier for holes": {"bar": "missed, with an error in a change of 0.63 eV, where 0.5 was allowed and predicting no change gives 1.03", "least_change_taken_as_resolved": "0.65 eV"}}, "failed": {"barrier for electrons": "an error in a change of 1.63 eV, against a bar of 0.50 and 1.60 for predicting no change"}}, "known_limit": "Against 12 measured cases on GaN and SiC, ten of this method's conduction edges were within about 0.8 eV, as often high as low. MgO's was about 3 eV too low, and that of an oxide of Al and Ti 1.5 eV too high. So a change in the barrier for electrons between insulators was no better than predicting none.", "caveats": ["By our own rule, a cell is partly crystallised if its cations' strongest Bragg peak is over half a perfect crystal's. Glassy ones have 0.15 to 0.4 of it, and some lie between.", "The hybrid's gaps of these glasses can miss those of real films by about 2 eV either way. Silica's is 9.9 eV against a measured 8.9 (Afanas'ev and Stesmans, 2000), and MgO's barriers on GaN are 2.3 eV for holes and 0.1 for electrons, against a measured 1.2 and 2.8 (Supardan and colleagues, 2019)."], "quench_ps": 13.8, "partly_crystallised": false, "density_g_cm3": 2.99, "optical_permittivity_zz": 3.115, "gap_ev": {"r2scan": 3.674, "hse06": 4.547, "dielectric_dependent_pbe0": 5.906, "dielectric_dependent_pbe0_with_vibrations": 5.698}, "cations": {"Al": {"anions_around": 4.36, "median_bond_angstrom": 1.838}, "Si": {"anions_around": 4.0, "median_bond_angstrom": 1.73}}, "largest_force_left_ev_angstrom": 0.043, "structure_from_learned_potential": {"lattice_angstrom": [[11.35, 0.0, 0.0], [0.0, 11.35, 0.0], [0.0, 0.0, 11.35]], "sites_fractional": [["N", 0.3656, 0.1717, 0.1938], ["Al", 0.731, 0.3757, 0.394], ["Al", 0.5662, 0.8421, 0.5478], ["O", 0.4917, 0.7112, 0.0751], ["O", 0.8735, 0.7872, 0.3116], ["Al", 0.6919, 0.1955, 0.7491], ["Al", 0.2404, 0.4639, 0.6567], ["Al", 0.3338, 0.7215, 0.0472], ["N", 0.011, 0.1322, 0.2887], ["O", 0.0952, 0.918, 0.8996], ["O", 0.6272, 0.8338, 0.71], ["Al", 0.2462, 0.1796, 0.0595], ["O", 0.6623, 0.37, 0.259], ["O", 0.2547, 0.7052, 0.6831], ["O", 0.7401, 0.6774, 0.9656], ["N", 0.5335, 0.6224, 0.8295], ["N", 0.7058, 0.8411, 0.1383], ["Al", 0.2975, 0.9612, 0.4986], ["Al", 0.3641, 0.65, 0.8079], ["N", 0.0386, 0.62, 0.278], ["Al", 0.9232, 0.2511, 0.6628], ["N", 0.2303, 0.3211, 0.8985], ["N", 0.9302, 0.7468, 0.0659], ["O", 0.6079, 0.4872, 0.0401], ["O", 0.583, 0.0007, 0.5519], ["Al", 0.8773, 0.5907, 0.0136], ["O", 0.4855, 0.8506, 0.2629], ["O", 0.6184, 0.215, 0.5976], ["O", 0.5019, 0.0147, 0.1375], ["Al", 0.5388, 0.2669, 0.2505], ["O", 0.363, 0.8017, 0.8381], ["O", 0.6103, 0.0711, 0.7824], ["O", 0.0987, 0.5132, 0.0429], ["Al", 0.3217, 0.2401, 0.5683], ["O", 0.3678, 0.0943, 0.54], ["N", 0.1868, 0.3094, 0.6455], ["Al", 0.912, 0.501, 0.5449], ["N", 0.2697, 0.9685, 0.3356], ["O", 0.4865, 0.3504, 0.8938], ["Al", 0.5014, 0.4686, 0.7981], ["Al", 0.5517, 0.3554, 0.5839], ["O", 0.1733, 0.1243, 0.7929], ["Al", 0.5779, 0.5894, 0.4359], ["Al", 0.1225, 0.9898, 0.7543], ["O", 0.4165, 0.2241, 0.7085], ["O", 0.173, 0.2851, 0.1502], ["N", 0.9988, 0.6374, 0.5736], ["Al", 0.6635, 0.1098, 0.4659], ["Al", 0.822, 0.8644, 0.4406], ["Al", 0.8609, 0.9951, 0.6252], ["O", 0.8576, 0.3896, 0.6426], ["Al", 0.7755, 0.4601, 0.7641], ["Si", 0.9847, 0.7511, 0.2097], ["Al", 0.893, 0.3242, 0.9236], ["O", 0.2352, 0.2647, 0.4192], ["Al", 0.1238, 0.0241, 0.2542], ["O", 0.3648, 0.5021, 0.7404], ["O", 0.1418, 0.5215, 0.7743], ["Al", 0.9487, 0.8728, 0.8529], ["O", 0.4211, 0.6126, 0.3971], ["O", 0.993, 0.2084, 0.5312], ["N", 0.9826, 0.736, 0.7815], ["N", 0.0949, 0.8595, 0.2004], ["Al", 0.2863, 0.2985, 0.2671], ["O", 0.195, 0.7411, 0.4234], ["Al", 0.6519, 0.9278, 0.8377], ["O", 0.4062, 0.371, 0.5364], ["Al", 0.0167, 0.2506, 0.1761], ["Al", 0.4875, 0.0808, 0.6609], ["N", 0.782, 0.6099, 0.6887], ["Al", 0.5918, 0.6313, 0.9775], ["Al", 0.9133, 0.5119, 0.2757], ["O", 0.9435, 0.2542, 0.0438], ["O", 0.5436, 0.9046, 0.9493], ["Si", 0.8947, 0.706, 0.6649], ["O", 0.3075, 0.7054, 0.202], ["N", 0.7993, 0.9003, 0.9061], ["O", 0.851, 0.8307, 0.5938], ["O", 0.8782, 0.482, 0.896], ["N", 0.5746, 0.2359, 0.0917], ["O", 0.241, 0.4582, 0.2818], ["N", 0.823, 0.5381, 0.1528], ["O", 0.2972, 0.6055, 0.9472], ["O", 0.4298, 0.3645, 0.3094], ["O", 0.9726, 0.9777, 0.7278], ["Al", 0.4264, 0.0258, 0.2787], ["Al", 0.674, 0.5061, 0.1832], ["N", 0.6136, 0.6262, 0.2802], ["Al", 0.3159, 0.6901, 0.5137], ["Al", 0.1474, 0.915, 0.0459], ["Al", 0.1054, 0.6013, 0.4417], ["O", 0.5735, 0.6734, 0.5644], ["O", 0.0376, 0.4422, 0.4709], ["O", 0.2982, 0.8738, 0.0289], ["Al", 0.4612, 0.6958, 0.2553], ["Al", 0.3314, 0.8558, 0.6934], ["O", 0.8221, 0.138, 0.6871], ["O", 0.554, 0.1311, 0.3461], ["O", 0.7743, 0.2318, 0.4182], ["O", 0.8295, 0.4945, 0.409], ["O", 0.1552, 0.0596, 0.0988], ["Si", 0.4651, 0.1413, 0.0807], ["O", 0.6758, 0.82, 0.4197], ["Si", 0.1461, 0.2626, 0.7868], ["Si", 0.7938, 0.807, 0.0255], ["Al", 0.3442, 0.4647, 0.4068], ["Al", 0.1181, 0.4882, 0.1934], ["O", 0.6172, 0.4426, 0.4745], ["N", 0.3755, 0.1175, 0.9602], ["Al", 0.6352, 0.6761, 0.7089], ["N", 0.3979, 0.8334, 0.5439], ["Al", 0.3969, 0.9481, 0.9071], ["O", 0.2024, 0.9339, 0.6338], ["Al", 0.5545, 0.8731, 0.109], ["Al", 0.6182, 0.3361, 0.9796], ["Al", 0.1019, 0.6588, 0.7105], ["Al", 0.1086, 0.3095, 0.4958], ["N", 0.2433, 0.5404, 0.5169], ["N", 0.7376, 0.3097, 0.8592], ["O", 0.3997, 0.9869, 0.7522], ["O", 0.999, 0.2795, 0.7985], ["O", 0.6145, 0.431, 0.7035], ["Al", 0.9083, 0.1437, 0.4079], ["N", 0.8231, 0.0208, 0.4699], ["Al", 0.7087, 0.7598, 0.2737], ["O", 0.0016, 0.3895, 0.2452], ["Al", 0.3753, 0.2455, 0.8573], ["Al", 0.2259, 0.8119, 0.2891], ["Al", 0.1899, 0.4839, 0.9243]]}, "structure_after_r2scan": {"lattice_angstrom": [[11.58, 0.184, 0.139], [0.184, 11.412, 0.059], [0.139, 0.059, 11.057]], "sites_fractional": [["N", 0.3491, 0.1589, 0.1955], ["Al", 0.7408, 0.3789, 0.393], ["Al", 0.5646, 0.8422, 0.5397], ["O", 0.4893, 0.7105, 0.07], ["O", 0.8765, 0.792, 0.3077], ["Al", 0.6935, 0.1908, 0.7559], ["Al", 0.2461, 0.4568, 0.6577], ["Al", 0.3371, 0.7312, 0.0291], ["N", 0.0149, 0.1384, 0.2955], ["O", 0.0974, 0.9074, 0.9002], ["O", 0.6243, 0.8305, 0.7052], ["Al", 0.2429, 0.1833, 0.0551], ["O", 0.6824, 0.3779, 0.2491], ["O", 0.2544, 0.7053, 0.6878], ["O", 0.7355, 0.6839, 0.9606], ["N", 0.5311, 0.6212, 0.8231], ["N", 0.7026, 0.8414, 0.1407], ["Al", 0.297, 0.9599, 0.4985], ["Al", 0.3624, 0.644, 0.8056], ["N", 0.0393, 0.623, 0.2731], ["Al", 0.9237, 0.2457, 0.6722], ["N", 0.2329, 0.3159, 0.9038], ["N", 0.9271, 0.7564, 0.0536], ["O", 0.6175, 0.49, 0.0348], ["O", 0.5838, 0.0013, 0.5458], ["Al", 0.8738, 0.6008, 0.0091], ["O", 0.4632, 0.8509, 0.254], ["O", 0.6286, 0.2149, 0.6067], ["O", 0.5089, 0.0207, 0.1461], ["Al", 0.5564, 0.2854, 0.2579], ["O", 0.3584, 0.7944, 0.8533], ["O", 0.609, 0.0686, 0.7828], ["O", 0.0929, 0.5136, 0.0391], ["Al", 0.3274, 0.2363, 0.5647], ["O", 0.3685, 0.0888, 0.5358], ["N", 0.1931, 0.3043, 0.65], ["Al", 0.9152, 0.4979, 0.5483], ["N", 0.2515, 0.9596, 0.3353], ["O", 0.4895, 0.3512, 0.8905], ["Al", 0.5052, 0.4688, 0.7913], ["Al", 0.5559, 0.3495, 0.5751], ["O", 0.1678, 0.1189, 0.8061], ["Al", 0.5688, 0.5871, 0.4302], ["Al", 0.1194, 0.9886, 0.7581], ["O", 0.4178, 0.2157, 0.7061], ["O", 0.1693, 0.2912, 0.1517], ["N", 0.9999, 0.6317, 0.5739], ["Al", 0.675, 0.1182, 0.4754], ["Al", 0.8161, 0.8682, 0.4379], ["Al", 0.8631, 0.9889, 0.6339], ["O", 0.863, 0.3864, 0.6482], ["Al", 0.7717, 0.4574, 0.7638], ["Si", 0.9833, 0.7551, 0.2021], ["Al", 0.8899, 0.3243, 0.9285], ["O", 0.2394, 0.2635, 0.4217], ["Al", 0.1169, 0.0248, 0.254], ["O", 0.3683, 0.4981, 0.7374], ["O", 0.147, 0.5174, 0.7749], ["Al", 0.9517, 0.8615, 0.863], ["O", 0.4152, 0.6103, 0.3929], ["O", 0.0046, 0.1984, 0.5449], ["N", 0.9796, 0.7257, 0.7857], ["N", 0.0895, 0.8616, 0.1939], ["Al", 0.2858, 0.2961, 0.2664], ["O", 0.1903, 0.7356, 0.4241], ["Al", 0.6503, 0.9241, 0.8327], ["O", 0.4101, 0.3664, 0.5324], ["Al", 0.0161, 0.2557, 0.1806], ["Al", 0.4884, 0.0744, 0.6594], ["N", 0.7831, 0.6073, 0.6865], ["Al", 0.5919, 0.6343, 0.971], ["Al", 0.9123, 0.5249, 0.2776], ["O", 0.9379, 0.2534, 0.0514], ["O", 0.5428, 0.9032, 0.95], ["Si", 0.8946, 0.7017, 0.6664], ["O", 0.3025, 0.7069, 0.1907], ["N", 0.7967, 0.9019, 0.8965], ["O", 0.8516, 0.8286, 0.5943], ["O", 0.8685, 0.4808, 0.9043], ["N", 0.5633, 0.2443, 0.0979], ["O", 0.2341, 0.4568, 0.2834], ["N", 0.816, 0.579, 0.1661], ["O", 0.2967, 0.6006, 0.9486], ["O", 0.4257, 0.3677, 0.2945], ["O", 0.9772, 0.9674, 0.7285], ["Al", 0.3866, 0.9994, 0.2506], ["Al", 0.6771, 0.5159, 0.1797], ["N", 0.604, 0.63, 0.2743], ["Al", 0.3118, 0.688, 0.5136], ["Al", 0.1499, 0.9219, 0.0444], ["Al", 0.1068, 0.5957, 0.4406], ["O", 0.5721, 0.6721, 0.5582], ["O", 0.0408, 0.4354, 0.4722], ["O", 0.3029, 0.8904, 0.0374], ["Al", 0.4534, 0.6947, 0.2443], ["Al", 0.3311, 0.8523, 0.6988], ["O", 0.8271, 0.1328, 0.699], ["O", 0.586, 0.1832, 0.3688], ["O", 0.797, 0.2454, 0.4355], ["O", 0.8305, 0.5003, 0.414], ["O", 0.1492, 0.0664, 0.094], ["Si", 0.4625, 0.1465, 0.0904], ["O", 0.6786, 0.8165, 0.4135], ["Si", 0.148, 0.2581, 0.7934], ["Si", 0.787, 0.8124, 0.0205], ["Al", 0.3424, 0.4642, 0.4023], ["Al", 0.115, 0.4841, 0.1914], ["O", 0.6145, 0.4405, 0.4627], ["N", 0.3827, 0.1213, 0.9621], ["Al", 0.636, 0.6741, 0.7013], ["N", 0.3963, 0.8297, 0.5417], ["Al", 0.4005, 0.9564, 0.9125], ["O", 0.2066, 0.9355, 0.6382], ["Al", 0.5556, 0.8766, 0.1128], ["Al", 0.6165, 0.3378, 0.9813], ["Al", 0.1013, 0.6531, 0.7091], ["Al", 0.1115, 0.3024, 0.502], ["N", 0.2426, 0.5385, 0.5184], ["N", 0.7382, 0.3075, 0.8636], ["O", 0.4042, 0.9775, 0.753], ["O", 0.0024, 0.2795, 0.805], ["O", 0.618, 0.4299, 0.6949], ["Al", 0.9153, 0.1461, 0.4197], ["N", 0.8247, 0.0234, 0.475], ["Al", 0.722, 0.7406, 0.2657], ["O", 0.9912, 0.3981, 0.2395], ["Al", 0.382, 0.2483, 0.8576], ["Al", 0.2142, 0.804, 0.285], ["Al", 0.1929, 0.4828, 0.9263]]}, "run_times": ["r²SCAN and HSE06 on the channel's crystal in our DFT code (4 atoms): 11 s on 16 vCPUs (Intel Xeon).", "melt and quench of the insulator on the channel with PET-MAD, 10 runs (312 atoms): 1,296 to 5,108 s each on 16 vCPUs (AMD EPYC, Intel Xeon).", "r²SCAN relaxation of the stack in our DFT code, 10 runs (402 atoms): 342 to 895 s each on 16 vCPUs (AMD EPYC, Intel Xeon).", "melt, quench and vibrations of the glass with PET-MAD, on its energy's gradient, 6 runs (129 atoms): 3,103 to 5,280 s each on 4 vCPUs (AMD EPYC, Intel Xeon).", "r²SCAN relaxation of the glass in our DFT code, 6 runs (129 atoms): 105 to 243 s each on 16 vCPUs (AMD EPYC).", "levels of the glass in our DFT code, once with HSE06 and twice with dielectric-dependent PBE0, 6 runs (129 atoms): 120 to 178 s each on 16 vCPUs (AMD EPYC)."]}